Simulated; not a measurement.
{"formula": "Hf3Co", "space_group": "Imm2", "property": "electric field gradients and quadrupole couplings", "method": {"name": "r²SCAN", "program": "dft", "known_error": "In our tests on 74 crystals, none a known magnet or with a U, 83 quadrupole couplings lay typically 10% from the measured ones, but small ones can be far off, and in four salts with nearly degenerate d orbitals Fe's Mössbauer splittings were mostly 1.6 to 3 times too large."}, "notes": ["The gradients are for atoms at rest. Vzz is the tensor's principal value of largest size. A coupling is the size of eQVzz/h, for the isotope's tabulated quadrupole moment Q (Stone, IAEA, INDC(NDS)-0833, 2021). A site's number counts its element's sites in the structure's order.", "Spin–orbit coupling is left out, which can move the gradients at and beside Hf. In our tests it moved some heavy elements' by next to nothing, and Bi's in Bi₂Se₃ by over half.", "The gradients are those of the magnetic state, whose order, uneven filling of the orbitals or slight distortion can give a site a gradient or an asymmetry that the structure's symmetry forbids. Where it makes a site's atoms differ, the largest is given. An NQR line leaves out the hyperfine field of that order, which would split it.", "The remaining notes are on the crystal's structure and ground state.", "r²SCAN puts the magnetic metals Cr, Fe and Co too low in energy beside many of their compounds, so one that has been made can seem unstable, most of all where that element is among its competing phases.", "r²SCAN can give a metal moments that are too large, or that the real one lacks, and can choose the wrong order."], "caution": "Some of these results are doubtful; see the notes after them.", "values": {"sites": {"Hf1": {"Vzz_1e21_V_per_m2": -14.1, "asymmetry": 0.07, "isotope": "177Hf", "quadrupole_coupling_size_MHz": 1151, "highest_NQR_line_MHz": 246}, "Hf2": {"Vzz_1e21_V_per_m2": 7.75, "asymmetry": 0.79, "isotope": "177Hf", "quadrupole_coupling_size_MHz": 631, "highest_NQR_line_MHz": 126}, "Co": {"Vzz_1e21_V_per_m2": 5.25, "asymmetry": 0.91, "Vzz_axis": "along a", "isotope": "59Co", "quadrupole_coupling_size_MHz": 53.3, "highest_NQR_line_MHz": 10.4}}}, "structure": {"cell": {"a": 3.13, "b": 9.54, "c": 5.159}, "sites": [["Hf", "2a", 0, 0, 0], ["Hf", "4d", 0, 0.2023, 0.4573], ["Co", "2b", 0, 0.5, 0.1148]], "relaxed_in": "r²SCAN", "starting_structure": "a calculated one from the Alexandria database"}, "ground_state": {"method": "r²SCAN", "program": "dft", "energy_above_hull_meV_per_atom": 116, "magnetic_order": "ferromagnetic"}, "notes_on_the_results": {"notes": ["By Löwdin's projections, Co's d orbitals hold 7.85 electrons, and dxy + dx²−y² − (dxz + dyz)/2 − dz² is +0.09, with z along the axis of Vzz. These counts move charge from anions to cations, so they compare only between sites with like neighbours, and to about 0.03 electron. A positive imbalance makes Vzz more positive, but uneven p orbitals, which aren't counted, often outweigh it.", "At Hf1 and Hf2, a coarser mesh of k-points may change the gradient by up to a quarter, or by 0.04 × 10²¹ V/m² where it is small.", "Where the asymmetry is near 1, Vzz's sign and axis say little.", "The remaining notes are on the crystal's structure and ground state.", "Another structure of this formula, one built by analogy in space group Cmcm, lies 66 meV per atom below the crystal."]}, "run_times": {"this_property": ["r²SCAN single point with electric field gradients, 2 runs (4 atoms, spin-polarised): 2.9 min (5,184 k-points) and 6.3 min (12,960 k-points) on 16 vCPUs (Intel Xeon).", "r²SCAN single point (4 atoms, 4,608 k-points, spin-polarised): 4.1 min on 16 vCPUs (Intel Xeon).", "Together these used 3.5 vCPU-hours."]}}